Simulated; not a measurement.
{"formula": "Li2Sr3In", "space_group": "P-3m1", "property": "orbital make-up of the electronic states", "method": {"name": "r²SCAN, with Löwdin's projections of the states", "program": "our DFT code", "known_error": "In our tests on 61 crystals, our DFT code and VASP agreed within 0.05 eV on a centre and 1 point on a share nine times in ten, but another choice of orbitals often changes a share by 10 to 60% of itself, and typically moves a centre by 0.1 eV, or by 0.3 for an early metal's d and 0.7 for a metal's p."}, "notes": ["Our DFT code projects the states on free atoms' orbitals, made orthogonal by Löwdin's method, and our own script averages over energy, so counts and shares are approximate.", "A shell's centre is the mean energy of the middle 80% of its filled states, over all its element's atoms, and its marks are the means around their 10% and 90% points. Its count includes its share of the bonds, so a formally empty shell has one too.", "Energies are from the Fermi level, and states are counted down to −17 eV. A shell may have gaps between its marks, so its centre is a mean and needn't be a level. Weight in a distant band can pull a mark far out, and the centre too.", "Densities of states are of both spins, and are converged to about 5%, except beside narrow peaks and in dips. Those at the Fermi level are averaged over about 0.1 eV, so beside a steep edge they take in its tail.", "The rest of the states lies in shells that aren't named, such as most elements' outer s, or in no orbital, as between the atoms. Most metals' empty p shells aren't projected on, so their neighbours' counts and shares take in part of that weight.", "The empty d shell of Sr is projected on for the shares, and not for the counts.", "The d shell of Sr is wide enough to take in part of the neighbours' states, so its weight at the Fermi level can be too high.", "These states are calculated without spin–orbit coupling, which would split In 5p."], "values": {"filled_shells": {"In 5s": {"electrons_per_atom": 1.7, "centre_eV": -5.01, "lower_mark_eV": -5.4, "upper_mark_eV": -3.0}, "In 5p": {"electrons_per_atom": 3.6, "centre_eV": -0.89, "lower_mark_eV": -2.1, "upper_mark_eV": -0.2}}, "states_at_the_fermi_level_per_eV_per_atom": 0.72, "mean_states_per_eV_per_atom_in_ranges_from_the_fermi_level": {"−1.5 to 0 eV": 0.67, "−0.3 to 0 eV": 0.69, "0 to 0.3 eV": 0.72, "0 to 1.5 eV": 0.68}, "shares_at_the_fermi_level_percent": {"Sr 4d": 54, "In 5p": 22, "In 5s": 1, "the rest": 23}, "states_at_the_fermi_level_per_eV_per_atom_of_its_element": {"Sr 4d": 0.78, "In 5s": 0.022, "In 5p": 0.95}}, "structure": {"cell": {"a": 5.853, "c": 14.434}, "sites": [["Li", "1a", 0, 0, 0], ["Li", "1b", 0, 0, 0.5], ["Li", "2d", "1/3", "2/3", 0.1731], ["Sr", "2c", 0, 0, 0.259], ["Sr", "2d", "1/3", "2/3", 0.4184], ["Sr", "2d", "1/3", "2/3", 0.9087], ["In", "2d", "1/3", "2/3", 0.6653]], "relaxed_in": "r²SCAN", "starting_structure": "a calculated one from the Alexandria database"}, "ground_state": {"method": "r²SCAN", "program": "our DFT code", "energy_above_hull_meV_per_atom": 19, "magnetic_order": "none"}, "notes_on_the_results": {"notes": ["Within 1.5 eV of the Fermi level the density of states, per eV and atom and averaged over about 0.1 eV, is highest (1.05) at −0.45 eV. It stays above half of that from −1.03 to +0.33 eV. Within 1.5 eV of the Fermi level it is lowest (0.25) at the lower end of that range."]}, "run_times": {"this_property": ["Our DFT code, r²SCAN single point with density of states, 2 runs (12 atoms, 147 k-points, 845-point k-mesh for the density of states): 26 to 37 s each on 16 vCPUs (Intel Xeon).", "Of these, the runs added for the analysis of the shells (methods run: r²SCAN) used 9.9 vCPU-minutes.", "Of these, the runs added for the analysis of the Fermi level (methods run: r²SCAN) used 6.9 vCPU-minutes.", "A calculation may also rest on runs that weren't added for it."]}}